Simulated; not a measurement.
{"formula": "Ba2LaZrO6", "space_group": "C2/m", "property": "electric field gradients and quadrupole couplings", "method": {"name": "r²SCAN", "program": "dft", "known_error": "In our tests on 74 crystals, none a known magnet or with a U, 83 quadrupole couplings lay typically 10% from the measured ones, but small ones can be far off, and in four salts with nearly degenerate d orbitals Fe's Mössbauer splittings were mostly 1.6 to 3 times too large."}, "notes": ["The gradients are for atoms at rest. Vzz is the tensor's principal value of largest size. A coupling is the size of eQVzz/h, for the isotope's tabulated quadrupole moment Q (Stone, IAEA, INDC(NDS)-0833, 2021). A site's number counts its element's sites in the structure's order.", "The gradients are those of the magnetic state, whose order, uneven filling of the orbitals or slight distortion can give a site a gradient or an asymmetry that the structure's symmetry forbids. Where it makes a site's atoms differ, the largest is given. An NQR line leaves out the hyperfine field of that order, which would split it.", "The remaining notes are on the crystal's structure and ground state.", "r²SCAN can give a metal moments that are too large, or that the real one lacks, and can choose the wrong order."], "caution": "Some of these results are doubtful; see the notes after them.", "structure": {"cell": {"a": 10.673, "b": 6.163, "c": 6.241, "beta": 124.95}, "sites": [["Ba", "4i", 0.2476, 0, 0.7375], ["La", "2a", 0, 0, 0], ["Zr", "2d", 0, 0.5, 0.5], ["O", "4i", 0.2671, 0, 0.1851], ["O", "8j", 0.0471, 0.2619, 0.3147]], "relaxed_in": "r²SCAN", "starting_structure": "a calculated one from the Alexandria database"}, "values": {"sites": {"Ba": {"Vzz_1e21_V_per_m2": -6.31, "asymmetry": 0.76, "isotope": "137Ba", "quadrupole_coupling_size_MHz": 36.0, "highest_NQR_line_MHz": 19.7}, "La": {"Vzz_1e21_V_per_m2": -3.31, "asymmetry": 0.42, "Vzz_axis": "at 49° to its shortest bond (to O)", "isotope": "139La", "quadrupole_coupling_size_MHz": 16.5, "highest_NQR_line_MHz": 3.47}, "Zr": {"Vzz_1e21_V_per_m2": -1.62, "asymmetry": 0.5, "isotope": "91Zr", "quadrupole_coupling_size_MHz": 6.9, "highest_NQR_line_MHz": 1.98}, "O1": {"Vzz_1e21_V_per_m2": -0.62, "asymmetry": 0.83, "isotope": "17O", "quadrupole_coupling_size_MHz": 0.386, "highest_NQR_line_MHz": 0.105}, "O2": {"Vzz_1e21_V_per_m2": 0.87, "asymmetry": 0.94, "isotope": "17O", "quadrupole_coupling_size_MHz": 0.541, "highest_NQR_line_MHz": 0.144}}}, "ground_state": {"method": "r²SCAN", "program": "dft", "energy_above_hull_meV_per_atom": 127, "magnetic_order": "ferromagnetic"}, "notes_on_the_results": {"notes": ["At Ba, Zr, O1 and O2, a coarser mesh of k-points may change the gradient by up to a quarter, or by 0.04 × 10²¹ V/m² where it is small.", "Where the asymmetry is near 1, Vzz's sign and axis say little.", "The remaining notes are on the crystal's structure and ground state.", "The crystal's carriers and moments are those of holes in its anions' p bands. A functional without exact exchange spreads such holes too far, and so can a hybrid on the same symmetric structure. A real crystal would probably trap them, on single anions or in bonds between two, and not be a magnetic metal."]}, "run_times": {"this_property": ["r²SCAN single point with electric field gradients, 2 runs (10 atoms, spin-polarised): 70 s (1,152 k-points) and 1.8 min (13×13×13 k-mesh) on 16 vCPUs (AMD EPYC)."]}}